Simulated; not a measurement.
{"material": "amorphous Sb₃₄As₂₂Se₄₄", "nominal_atomic_percent": {"As": 22.0, "Sb": 34.0, "Se": 44.0}, "how_its_cells_were_made": "A learned potential (a NEP) cooled 6 melts of about 100 atoms (starting temperature 1200 K) at 0.7 K/ps, under 0.3 GPa, and another, PET-MAD, annealed them. VASP, in r²SCAN+rVV10 without spin, then relaxed each glass's atoms and volume at 0 K. The melts were cooled under a load, which was chosen to bring six trial glasses near their measured densities. So fast a quench leaves more disorder than a real glass has, and the composition may really crystallise or unmix.", "cell": "Number 1 of 6. One cell's values scatter about the glass's.", "atoms_in_the_cell": {"As": 22, "Sb": 34, "Se": 44}, "structure": {"method": "A learned potential's quench, last relaxed in r²SCAN+rVV10 by our DFT code.", "cubic_cell_side_angstrom": 14.434, "positions_angstrom": {"As": [[3.67, 1.5, 1.67], [13.71, 3.24, 3.83], [13.12, 9.03, 10.01], [10.72, 11.82, 11.04], [11.1, 9.91, 7.91], [1.76, 12.45, 2.49], [0.37, 4.69, 2.24], [5.93, 8.1, 14.36], [6.45, 0.99, 7.3], [6.29, 11.79, 0.25], [9.04, 12.62, 12.72], [13.91, 12.02, 1.68], [11.29, 3.54, 4.11], [9.26, 10.72, 9.39], [11.42, 7.65, 8.8], [13.7, 13.59, 14.23], [11.81, 1.39, 5.34], [8.22, 8.93, 13.91], [9.65, 0.26, 5.23], [5.0, 2.34, 11.9], [14.25, 12.4, 10.95], [7.33, 10.85, 12.61]], "Sb": [[2.57, 8.21, 9.09], [0.43, 7.37, 2.66], [3.43, 4.43, 10.25], [14.24, 9.02, 13.81], [6.33, 6.85, 2.33], [8.06, 7.28, 5.84], [10.97, 2.09, 0.08], [1.5, 0.64, 3.04], [13.52, 5.0, 14.28], [2.57, 1.58, 13.1], [3.17, 4.14, 1.72], [3.34, 11.25, 11.08], [6.56, 0.47, 12.97], [8.09, 2.33, 5.61], [4.46, 5.75, 6.43], [10.66, 11.59, 0.19], [1.0, 1.89, 10.62], [5.88, 10.04, 7.42], [10.97, 5.57, 5.88], [9.57, 7.72, 10.77], [6.29, 4.56, 12.74], [11.11, 8.83, 3.81], [7.65, 1.48, 9.63], [10.9, 4.12, 11.01], [0.49, 4.32, 5.98], [5.31, 1.4, 3.8], [3.32, 1.8, 7.01], [13.92, 7.05, 11.66], [1.64, 12.36, 8.95], [11.68, 2.11, 7.95], [13.05, 11.81, 5.16], [4.3, 9.67, 3.88], [9.03, 14.13, 2.62], [9.51, 12.75, 7.42]], "Se": [[11.2, 4.49, 0.96], [11.34, 10.0, 12.64], [5.37, 10.16, 9.98], [0.15, 1.18, 0.71], [9.6, 9.83, 5.99], [9.91, 0.16, 9.23], [8.59, 5.44, 10.17], [12.88, 13.19, 7.24], [3.63, 14.31, 5.13], [6.85, 9.23, 4.19], [2.16, 8.9, 11.59], [4.61, 10.06, 0.46], [3.34, 3.68, 5.02], [5.25, 4.18, 8.39], [6.9, 13.13, 7.01], [1.82, 7.75, 0.46], [8.73, 2.01, 1.59], [12.66, 7.86, 1.21], [12.79, 4.64, 7.58], [1.59, 5.81, 9.01], [13.45, 0.18, 10.72], [8.99, 10.11, 1.46], [9.36, 2.71, 12.54], [0.33, 9.26, 8.23], [3.81, 7.16, 3.3], [6.61, 13.76, 10.61], [12.74, 13.52, 3.17], [4.57, 6.24, 11.69], [9.43, 3.46, 7.59], [9.58, 6.83, 3.32], [6.54, 13.62, 3.04], [12.81, 7.4, 5.2], [5.88, 4.5, 0.96], [4.66, 13.32, 13.75], [6.57, 5.16, 5.07], [1.16, 12.69, 12.99], [3.52, 9.78, 6.41], [6.45, 7.58, 8.0], [1.25, 11.64, 4.68], [11.36, 6.46, 12.35], [2.16, 4.07, 13.71], [13.12, 3.07, 12.55], [2.84, 0.2, 9.64], [0.69, 1.97, 7.06]]}}, "density": {"method": "The volume that VASP's r²SCAN+rVV10 gave after the learned potential's quench.", "known_error": "It was about 4% under the measured density in 32 chalcogenide glasses and films.", "g_per_cm3": 5.11}, "thermal_conductivity": {"method": "Calculated by the harmonic theory of Allen and Feldman, in r²SCAN+rVV10 without spin, by our plane-wave PAW DFT code. That relaxed the cell's atoms again at its volume, to 0.003 eV/Å, and found its force constants by perturbation theory, at 300 eV and Γ. They were interpolated to 4×4×4 wavevectors, with the long-ranged forces of the Born charges. A mode's diffusivity sums its couplings to the others by the heat flux, and we gave that sum's delta function a Gaussian's standard deviation of 0.36 meV, which is four spacings of the lower half of the modes. The modes have Bose–Einstein statistics, and the structure is frozen at every temperature. Anharmonicity, the long free paths of sound waves, any electrons' heat and a film's interfaces are left out.", "known_error": "It usually reads low, and it failed its check on changes. For about 35 chalcogenide glasses and films at room temperature, it gave a median of about 0.75 of the measured value, and 0.6 to 1.15 for eight in ten. Most bulk selenides read about 0.7, as did Ge₂Sb₂Te₅, the best-measured film, while one laboratory's films and two Te-rich glasses mostly read high. It followed the changes among bulk Ge–Ga–Se glasses, but among like tellurides it did worse than assuming none. Other temperatures are unchecked, and many such glasses soften or crystallise below 600 K.", "at_300_k_w_per_m_k": 0.152, "along_x_y_and_z_at_300_k_w_per_m_k": [0.148, 0.137, 0.169], "by_temperature_w_per_m_k": {"100 K": 0.137, "150 K": 0.145, "200 K": 0.149, "250 K": 0.151, "300 K": 0.152, "400 K": 0.153, "500 K": 0.153, "600 K": 0.153}}, "dielectric_response": {"method": "Perturbation theory in r²SCAN+rVV10 by our DFT code, on one shifted k-point, with the ions' part from the harmonic modes at Γ. One soft mode can dominate that part in a cell.", "known_error": "These weren't checked against measurements, and defect levels in a quenched cell's gap can inflate them. In 99 chalcogenide cells the electronic constant was a median 6% above that of a method in VASP, and the static one 9%. In this cell, the program warned that the k-points may be too few for this response.", "electronic_dielectric_constant": 12.6, "static_dielectric_constant": 28.1, "mean_born_charges_e": {"As": 0.02, "Sb": 2.79, "Se": -2.17}}, "run_times": ["r²SCAN+rVV10 relaxation, perturbation theory with a field and Allen–Feldman sums in our DFT code (100 atoms): 1,160 s on 16 vCPUs (AMD EPYC)."]}